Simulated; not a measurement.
{"formula": "Ba3Ag4Zn4", "space_group": "Immm", "property": "plasma frequency and Fermi velocity", "method": {"name": "r²SCAN", "program": "The DFT code and BoltzTraP2 26.3.1", "known_error": "In our tests on 28 metals, its plasma frequencies missed the measured ones by 13% in the median and were mostly too high, most of all in the magnets Fe and FeSn, at 1.7 and 2.6 times the measured."}, "notes": ["BoltzTraP2 interpolated the bands from 963 irreducible k-points. The sums over the Fermi surface are at 300 K, without spin–orbit coupling. The plasma frequency is Drude's, unscreened. All electrons are taken to have one mean free path λ, which isn't calculated. Correlations that make electrons heavier are left out."], "values": {"plasma_frequency_eV": 3.61, "rms_fermi_velocity_1e5_m_per_s": 4.67, "resistivity_times_mean_free_path_1e-16_ohm_m2": 19.6, "lowest_plasma_frequency_eV": 3.45, "highest_plasma_frequency_eV": 3.8, "resistivity_times_mean_free_path_along_best_axis_1e-16_ohm_m2": 17.9, "resistivity_times_mean_free_path_along_worst_axis_1e-16_ohm_m2": 21.4}, "structure": {"cell": {"a": 4.662, "b": 4.672, "c": 26.762}, "sites": [["Ba", "2a", 0, 0, 0], ["Ba", "4j", 0.5, 0, 0.3486], ["Ag", "4i", 0, 0, 0.2495], ["Ag", "4j", 0.5, 0, 0.1012], ["Zn", "4i", 0, 0, 0.4505], ["Zn", "4j", 0.5, 0, 0.2028]], "relaxed_in": "r²SCAN", "starting_structure": "a calculated one from the Alexandria database"}, "ground_state": {"method": "r²SCAN", "program": "dft", "energy_above_hull_meV_per_atom": 50, "magnetic_order": "none"}, "notes_on_the_results": {"notes": ["The plasma frequency is 3.80 eV along b, 3.57 along c and 3.45 along a, with a root mean square of 3.61. On their own k-mesh, these sums have 0.60 states per eV and atom at the Fermi level.", "The resistivity times λ is 17.9 × 10⁻¹⁶ Ω m² along b, 19.7 along a and 21.4 along c, with a harmonic mean of 19.6."]}, "run_times": {"this_property": ["r²SCAN single point with band energies, 7 runs (11 atoms, 144 k-points): from 12 s (bands at 57 k-points) to 48 s (bands at 963 k-points) on 16 vCPUs (AMD EPYC), summing to 3.6 min.", "BoltzTraP2, band interpolation and Boltzmann transport, 4 runs (11 atoms, 11 bands): from 3 s (57 irreducible k-points) to 9 s (963 irreducible k-points) on 4 vCPUs (AMD EPYC), summing to 21 s.", "Together these used 60 vCPU-minutes."]}}